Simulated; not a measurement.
{"formula": "Hf3Ag2In2", "space_group": "C2/m", "property": "orbital make-up of the electronic states", "method": {"name": "r²SCAN, with Löwdin's projections of the states", "program": "our DFT code", "known_error": "In our tests on 61 crystals, our DFT code and VASP agreed within 0.05 eV on a centre and 1 point on a share nine times in ten, but another choice of orbitals often changes a share by 10 to 60% of itself, and typically moves a centre by 0.1 eV, or by 0.3 for an early metal's d and 0.7 for a metal's p."}, "notes": ["Our DFT code projects the states on free atoms' orbitals, made orthogonal by Löwdin's method, and our own script averages over energy, so counts and shares are approximate.", "The values leave out spin–orbit coupling.", "The remaining notes are on the crystal's structure and ground state.", "r²SCAN can give a metal moments that are too large, or that the real one lacks, and can choose the wrong order."], "values": {"filled_shells": null, "shares_at_the_fermi_level_percent": null}, "structure": {"cell": {"a": 11.767, "b": 3.256, "c": 7.681, "beta": 103.77}, "sites": [["Hf", "2a", 0, 0, 0], ["Hf", "4i", 0.1446, 0, 0.4039], ["Ag", "4i", 0.2887, 0, 0.8733], ["In", "4i", 0.4101, 0, 0.2887]], "relaxed_in": "r²SCAN", "starting_structure": "a calculated one from the Alexandria database"}, "ground_state": {"method": "r²SCAN", "program": "our DFT code", "energy_above_hull_meV_per_atom": 80, "magnetic_order": "antiferromagnetic"}, "notes_on_the_results": {"notes": ["A run for this analysis departs from the ground state's: a moment differs by 0.40 μB. So one of the two isn't converged, or they are in different states. For that reason its figures, which follow, don't count as the crystal's values. Filled states per atom, of the shells that this analysis covers, with their centre, and in brackets their mean energies around the 10% and the 90% mark: Hf 5d, 3.1 electrons at −1.71 eV (−5.24 to −0.24); Ag 4d, 9.7 electrons at −5.33 eV (−6.17 to −4.19); In 5s, 1.1 electrons at −6.14 eV (−8.41 to −2.36); In 5p, 2.4 electrons at −2.99 eV (−6.56 to −0.68). Energies are from the Fermi level, and states are counted down to −12 eV, or −17 for Hf 5d, In 5s and In 5p. A shell may have gaps between its marks, and a little weight in a distant band can pull either one far out.", "A run for this analysis departs from the ground state's: a moment differs by 0.40 μB. So one of the two isn't converged, or they are in different states. For that reason its figures, which follow, don't count as the crystal's values. States at the Fermi level, per eV and per atom of each element: Hf 5d 0.864, Ag 4d 0.074, In 5s 0.019 and In 5p 0.187. So the states there are 74% Hf 5d, 4% Ag 4d, 1% In 5s, 11% In 5p and 10% in other orbitals. All the states, of both spins, per eV and atom: 0.498 at the Fermi level. Below it they average 0.724 over 0.3 eV and 0.704 over 1.5 eV, and above it 0.612 and 0.514. Within 1.5 eV of the Fermi level, and averaged over about 0.1 eV, that density is highest (0.96) at −0.55 eV, and stays above half of that from −2.43 to +0.28 eV, which reaches beyond those 1.5 eV. It is lowest (0.32) at +1.00 eV."]}, "run_times": {"this_property": ["Our DFT code, r²SCAN single point with density of states, 2 runs (14 atoms, 11×11×11 k-mesh, 21×21×21 k-mesh for the density of states, spin-polarised): 16 min each on 16 vCPUs (AMD EPYC).", "Our DFT code, r²SCAN single point with density of states, 2 runs (14 atoms, 17×17×17 k-mesh, 21×21×21 k-mesh for the density of states, spin-polarised): 21 to 22 min each on 32 vCPUs (Intel Xeon).", "Together these used 31 vCPU-hours."]}}